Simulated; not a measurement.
{"material": "amorphous La₇₄Ti₂₆ oxide", "nominal_atomic_percent": {"La": 28.14, "O": 61.98, "Ti": 9.89}, "how_its_cells_were_made": "The learned potential PET-MAD-S 1.6 cooled 6 melts of about 100 atoms (starting temperature 3500 to 4500 K) at 86 to 230 K/ps, with its pressure corrected to DFT's, to 45% of their starting temperature, and then to 300 K in a few ps. VASP, in r²SCAN+rVV10 without spin, then relaxed each glass's atoms and volume at 0 K. Springs kept the hot anions from pairing. So fast a quench leaves more disorder than a real glass has, and the composition may really crystallise or unmix.", "cell": "Number 1 of 6. One cell's values scatter about the glass's.", "atoms_in_the_cell": {"La": 28, "O": 62, "Ti": 10}, "structure": {"method": "A learned potential's quench, last relaxed in r²SCAN+rVV10 by our DFT code.", "cubic_cell_side_angstrom": 11.556, "positions_angstrom": {"La": [[7.66, 11.17, 6.39], [11.46, 6.99, 3.87], [6.87, 7.19, 1.03], [2.5, 0.28, 2.32], [8.14, 7.32, 5.95], [2.99, 7.02, 1.57], [2.4, 3.17, 11.37], [9.09, 9.45, 3.12], [11.2, 9.09, 0.12], [8.24, 11.05, 10.6], [10.82, 5.84, 8.9], [1.91, 6.82, 6.71], [5.08, 1.65, 9.01], [8.88, 4.47, 3.05], [10.66, 9.55, 7.72], [2.08, 0.95, 6.36], [7.83, 3.75, 10.81], [5.26, 4.08, 1.91], [7.38, 3.53, 6.62], [4.66, 6.13, 4.92], [10.67, 1.55, 0.78], [1.85, 3.86, 3.53], [4.78, 9.58, 10.95], [5.3, 9.81, 3.57], [10.59, 0.93, 4.77], [4.72, 9.41, 7.26], [10.39, 1.7, 8.33], [5.39, 5.94, 8.8]], "O": [[7.07, 0.98, 1.48], [5.84, 11.38, 7.84], [9.75, 10.89, 0.87], [5.29, 2.27, 6.28], [2.21, 6.02, 4.33], [6.83, 2.97, 3.78], [9.18, 1.83, 10.48], [3.3, 0.98, 10.99], [7.34, 4.87, 1.26], [1.12, 11.15, 0.5], [9.2, 7.39, 8.03], [0.69, 7.78, 8.57], [3.64, 4.43, 9.68], [11.51, 0.14, 6.91], [4.59, 10.87, 1.36], [9.47, 9.09, 9.96], [0.7, 5.99, 1.83], [0.57, 4.57, 10.73], [0.66, 1.5, 10.18], [2.13, 8.39, 11.2], [8.45, 11.5, 4.08], [1.15, 11.18, 4.26], [9.85, 3.98, 7.75], [7.54, 6.23, 10.15], [3.34, 10.68, 5.72], [3.57, 8.15, 5.56], [5.14, 6.58, 2.7], [6.55, 3.64, 8.81], [5.66, 2.72, 11.38], [10.38, 6.66, 11.21], [9.04, 11.29, 8.35], [6.41, 9.1, 5.5], [0.22, 2.76, 5.82], [8.98, 7.0, 3.6], [6.4, 5.78, 6.56], [0.83, 8.64, 5.55], [8.92, 1.68, 6.27], [3.13, 10.37, 9.28], [3.07, 4.68, 1.47], [11.13, 6.08, 6.27], [11.08, 4.56, 4.02], [8.89, 4.73, 5.39], [11.12, 8.72, 2.38], [4.27, 1.92, 1.96], [7.05, 8.92, 10.85], [3.73, 5.14, 7.05], [5.91, 0.11, 10.67], [6.57, 8.12, 8.33], [7.0, 9.12, 2.29], [1.19, 4.77, 7.97], [1.16, 2.27, 1.8], [5.88, 0.57, 4.09], [4.37, 3.96, 4.1], [9.3, 9.43, 5.75], [3.45, 7.78, 8.58], [9.31, 2.06, 2.92], [3.06, 1.76, 4.42], [4.79, 7.31, 0.04], [2.88, 9.27, 3.08], [9.97, 4.0, 0.91], [0.67, 10.2, 9.59], [2.88, 2.21, 8.15]], "Ti": [[5.36, 1.01, 0.71], [7.99, 7.9, 9.47], [2.79, 4.05, 8.14], [4.89, 2.17, 4.56], [2.18, 9.59, 4.76], [10.65, 4.37, 5.92], [7.56, 1.32, 3.2], [2.06, 8.75, 9.45], [1.72, 0.05, 10.41], [11.2, 5.31, 0.51]]}}, "density": {"method": "The volume that VASP's r²SCAN+rVV10 gave after the learned potential's quench.", "known_error": "It was 4% from the measured density (root mean square) in 45 oxide glasses and dense films.", "g_per_cm3": 5.77}, "thermal_conductivity": {"method": "Calculated by the harmonic theory of Allen and Feldman, in r²SCAN+rVV10 without spin, by our plane-wave PAW DFT code. That relaxed the cell's atoms again at its volume, to 0.003 eV/Å, and found its force constants by perturbation theory, at 500 eV and Γ. They were interpolated to 4×4×4 wavevectors, with the long-ranged forces of the Born charges. A mode's diffusivity sums its couplings to the others by the heat flux, and we gave that sum's delta function a Gaussian's standard deviation of 0.91 meV, which is four spacings of the lower half of the modes. The modes have Bose–Einstein statistics, and the structure is frozen at every temperature. Anharmonicity, the long free paths of sound waves, any electrons' heat and a film's interfaces are left out.", "known_error": "It usually reads low, and it failed its check on films. For about 55 bulk oxide glasses at room temperature, it gave a median 0.8 of the measured value, and 0.65 to 1.1 for eight in ten. About a quarter of those were measured as diffusivities, which we multiplied by our own heat capacities. For 19 oxide and nitride films the median was 0.8 too, but that range was 0.5 to 1.6, and it predicted the changes between one laboratory's films no better than assuming none. In–Zn and In–Ga–Zn oxides read 0.45 to 0.75, and no oxide of Hf or Zr could be checked. Other temperatures are nearly unchecked, and the cold values can be much lower still, as Si₃N₄'s was at 100 K.", "at_300_k_w_per_m_k": 0.731, "along_x_y_and_z_at_300_k_w_per_m_k": [0.727, 0.732, 0.732], "by_temperature_w_per_m_k": {"100 K": 0.394, "150 K": 0.53, "200 K": 0.624, "250 K": 0.687, "300 K": 0.731, "400 K": 0.783, "500 K": 0.81, "600 K": 0.827}}, "dielectric_response": {"method": "Perturbation theory in r²SCAN+rVV10 by our DFT code, on a shifted 2×2×2 mesh, with the ions' part from the harmonic modes at Γ. One soft mode can dominate that part in a cell.", "known_error": "These weren't themselves checked against measurements. In 356 oxide cells both constants were a median 2% above those of a method in VASP, whose static constant erred by about 25% against measured oxides. That one was 1.6 to 1.8 times too high for five of nine films with much La or Zr, and only 0.4 to 0.6 of the four highest measured constants, those of Nb₂O₅, SrTa₂O₆, LaLuO₃ and a bismuth borate.", "electronic_dielectric_constant": 4.37, "static_dielectric_constant": 23.2, "mean_born_charges_e": {"La": 4.16, "O": -2.56, "Ti": 4.21}}, "notes_on_the_results": {"remarks": ["1 of the 6 melts showed Bragg peaks at first, and ended amorphous only when cooled again, faster."]}, "run_times": ["r²SCAN+rVV10 relaxation, perturbation theory with a field and Allen–Feldman sums in our DFT code (100 atoms): 757 s on 16 vCPUs (AMD EPYC)."]}